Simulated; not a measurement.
{"formula": "Mg2In6Sn", "space_group": "C2/m", "property": "orbital make-up of the electronic states", "method": {"name": "r²SCAN, with Löwdin's projections of the states", "program": "our DFT code", "known_error": "In our tests on 61 crystals, our DFT code and VASP agreed within 0.05 eV on a centre and 1 point on a share nine times in ten, but another choice of orbitals often changes a share by 10 to 60% of itself, and typically moves a centre by 0.1 eV, or by 0.3 for an early metal's d and 0.7 for a metal's p."}, "notes": ["Our DFT code projects the states on free atoms' orbitals, made orthogonal by Löwdin's method, and our own script averages over energy, so counts and shares are approximate.", "A shell's centre is the mean energy of the middle 80% of its filled states, over all its element's atoms, and its marks are the means around their 10% and 90% points. Its count includes its share of the bonds, so a formally empty shell has one too.", "Energies are from the Fermi level, and states are counted down to −17 eV. A shell may have gaps between its marks, so its centre is a mean and needn't be a level. Weight in a distant band can pull a mark far out, and the centre too.", "Densities of states are of both spins, and are converged to about 5%, except beside narrow peaks and in dips. Those at the Fermi level are averaged over about 0.1 eV, so beside a steep edge they take in its tail.", "The rest of the states lies in shells that aren't named, such as most elements' outer s, or in no orbital, as between the atoms. Most metals' empty p shells aren't projected on, so their neighbours' counts and shares take in part of that weight.", "These states are calculated without spin–orbit coupling, which would split In 5p and Sn 5p."], "caution": "The crystal's structure or ground state is in some doubt; see the notes after the results.", "values": {"filled_shells": {"In 5s": {"electrons_per_atom": 1.3, "centre_eV": -4.78, "lower_mark_eV": -8.4, "upper_mark_eV": -1.1}, "In 5p": {"electrons_per_atom": 2.0, "centre_eV": -3.39, "lower_mark_eV": -7.6, "upper_mark_eV": -0.6}, "Sn 5s": {"electrons_per_atom": 1.6, "centre_eV": -7.03, "lower_mark_eV": -9.4, "upper_mark_eV": -2.2}, "Sn 5p": {"electrons_per_atom": 3.0, "centre_eV": -2.64, "lower_mark_eV": -6.3, "upper_mark_eV": -0.5}}, "states_at_the_fermi_level_per_eV_per_atom": 0.43, "mean_states_per_eV_per_atom_in_ranges_from_the_fermi_level": {"−1.5 to 0 eV": 0.42, "−0.3 to 0 eV": 0.44, "0 to 0.3 eV": 0.4, "0 to 1.5 eV": 0.44}, "shares_at_the_fermi_level_percent": {"In 5p": 54, "In 5s": 20, "Sn 5p": 14, "Sn 5s": 2, "the rest": 10}, "states_at_the_fermi_level_per_eV_per_atom_of_its_element": {"In 5s": 0.13, "In 5p": 0.35, "Sn 5s": 0.072, "Sn 5p": 0.53}}, "structure": {"cell": {"a": 14.317, "b": 3.281, "c": 11.174, "beta": 118.61}, "sites": [["Mg", "4i", 0.3808, 0, 0.7454], ["In", "4i", 0.0348, 0, 0.6752], ["In", "4i", 0.2448, 0, 0.1162], ["In", "4i", 0.3242, 0, 0.4395], ["Sn", "2a", 0, 0, 0]], "relaxed_in": "r²SCAN", "starting_structure": "a calculated one from the Alexandria database"}, "ground_state": {"method": "r²SCAN", "program": "our DFT code", "energy_above_hull_meV_per_atom": 81, "magnetic_order": "none"}, "notes_on_the_results": {"notes": ["Within 1.5 eV of the Fermi level the density of states, per eV and atom and averaged over about 0.1 eV, is highest (0.47) at +0.50 eV. Within 1.5 eV of the Fermi level it is lowest (0.38) at +0.20 eV.", "The remaining notes are on the crystal's structure and ground state.", "Another structure of this formula, one from Alexandria in space group P-1, lies 27 meV per atom below the crystal."]}, "run_times": {"this_property": ["Our DFT code, r²SCAN single point with density of states (9 atoms, 11×11×11 k-mesh, 21×21×21 k-mesh for the density of states): 4.0 min on 16 vCPUs (Intel Xeon)."]}}